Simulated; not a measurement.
{"formula": "ZnS", "space_group": "P6_3mc", "property": "relaxed structure and ground state", "method": {"name": "BEEF-vdW", "program": "VASP 6.6.1", "in_general": "The crystal is relaxed with density functional theory in VASP, a plane-wave PAW code, using BEEF-vdW, a nonlocal van der Waals functional that was trained on molecules, solids and surfaces, with spin. DFT starts from a learned potential's guess (PET-MAD or PET-OMat) where that lies near the starting structure, and from the starting structure too where the guess goes far. A few collinear magnetic orders are tried wherever a moment survives, and the relaxation keeps the starting symmetry unless such an order lowers it. All this is at 0 K, for perfectly ordered crystals, without zero-point energy, spin–orbit coupling or a Hubbard U. VASP gives the energies, forces and stresses, and our own optimiser moves the atoms and the cell, with the stress corrected for the finite cutoff."}, "values": {"volume_Å3_per_atom": 20.49, "density_g_per_cm3": 3.95, "formation_energy_eV_per_atom": -0.841, "band_gap_eV": 2.13, "least_direct_gap_eV": 2.13, "magnetic_order": "none"}, "structure": {"cell": {"a": 3.863, "c": 6.34}, "sites": [["Zn", "2b", "1/3", "2/3", 0], ["S", "2b", "1/3", "2/3", 0.3741]], "relaxed_in": "BEEF-vdW", "starting_structure": "a measured one from the Crystallography Open Database", "before_relaxation": {"space_group": "P6_3mc", "cell": {"a": 3.823, "c": 6.261}, "sites": [["Zn", "2b", "1/3", "2/3", 0], ["S", "2b", "1/3", "2/3", 0.3748]]}}, "measured": ["Measured at an unlisted temperature: a = 3.823 Å and c = 6.261 Å (Kisi and Elcombe, Acta Crystallographica C, 1989; COD 1100044). The relaxed volume is 3.4% larger. In the measured cell, the relaxed fractional coordinates put every atom within 0.01 Å of its measured place."], "notes_on_the_results": {"notes": ["Relaxed ZnS: space group P6_3mc, 4 atoms in the primitive cell, 20.49 Å³ per atom, 3.95 g/cm³", "Neighbours: Zn has 4 S at 2.37 Å [ZnS₄ tetrahedron]. S has 4 Zn at 2.37 Å. The shortest Zn–Zn distance is 3.86 Å.", "Formation energy: −0.841 eV per atom, from hcp Zn (space group P6_3/mmc) and orthorhombic S₈ (space group Fddd).", "Magnetism: no moments survive from a start with parallel spins.", "Band gap (BEEF-vdW): 2.13 eV, direct, at Γ."]}, "run_times": {"this_calculation": ["VASP, BEEF-vdW single point, 2 runs (4 atoms): 16 s (75 k-points, spin-polarised, light settings) and 19 s (320 k-points) on 16 vCPUs (AMD EPYC).", "The learned potential PET-OMat, finite-difference Hessian to precondition DFT's relaxation (4 atoms): 8 s on 4 vCPUs (AMD EPYC).", "VASP, BEEF-vdW relaxation (4 atoms, 75 k-points, 3 steps): 33 s on 16 vCPUs (AMD EPYC).", "VASP, BEEF-vdW single point with band energies (4 atoms, 144 k-points, bands at 91 k-points): 29 s on 16 vCPUs (AMD EPYC).", "Together these used 26 vCPU-minutes."]}}